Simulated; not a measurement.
{"material": "Fd-3m ScNi₂(100) on Pnma Co₂Si(001)", "family": "joints between two conductors", "design": {"substrate": "Co2Si", "film": "ScNi2", "fit": 1}, "method": "One abrupt interface between two stoichiometric slabs in vacuum, at 0 K, with the film strained to the substrate. Indices are on the axes of each space group's standard setting. Each crystal was relaxed beforehand in r²SCAN+rVV10 in VASP. The learned potential PET-MAD ranked its faces and endings, and with D3 chose the arrangement, and but for magnetic metals and some other magnets set the film's thinning and inner displacements and each slab's far face, which DFT holds as they are. r²SCAN+rVV10 in our DFT code (PAW, 480 eV, dipole correction) relaxed up to 6 Å on each side of the interface, and the same atoms of each slab alone, for up to three pairs of endings. The values are those of the pair with the highest work of separation less the cost of its two cuts, which is the potential's less what the bare slabs gain in DFT.", "check_against_measurements": {"summary": "The works were compared with published values for 30 pairs. The 6 pairs of solid elements, whose values rest on estimated surface energies, were 0.27 J/m² off (root mean square), but the 24 of a metal on a carbide, nitride or boride, mostly measured as liquid drops and then raised by 28% (the median by which the solid metals' calculated surface energies exceed their liquids' measured surface tensions), were 1.3 J/m² too high on average, and their differences hardly beat predicting none (1.15 against 1.26 J/m²). The work functions of 41 faces, nearly all of elements, were 0.31 eV off, and 0.11 eV too low on average. Works between other compounds, and the distance, are unchecked. About a fifth of the library was added after this comparison: most of its magnets, ordered alloys and semimetals, every crystal of over 24 atoms, and those with Pr, Nd or a noble gas.", "properties": {"work of separation": {"bar": "missed, with an error in a change of 1.18 J/m², against a bar of 0.45 and 1.44 for predicting no change", "least_change_taken_as_resolved": "1.45 J/m²"}, "contact potential": {"bar": "missed, with an error in a change of 0.41 eV, against a bar of 0.30 and 0.82 for predicting no change", "least_change_taken_as_resolved": "0.45 eV"}}}, "warnings": ["Co₂Si is taken to have no magnetic order, and so has no spin here, whether or not r²SCAN would give it a moment.", "Nothing tests how far the two crystals would react in time, or whether this interface could be grown. Other faces, endings or oxygen contents can give very different values."], "substrate": {"formula": "Co2Si", "space_group": "Pnma", "lattice_lengths_A": [4.798, 3.659, 6.982], "face": "(001)", "cells_in_the_ending": 1, "outer_planes_before_relaxing": "CoSi, Co at 1.1 Å, Co at 1.5 Å, CoSi at 2.4 Å", "on_the_relaxed_bare_face": "each element's outermost atom lies at a depth of 0.0 Å for Co and 0.2 Å for Si", "bare_work_function_eV": 4.78}, "film": {"formula": "ScNi2", "space_group": "Fd-3m", "lattice_lengths_A": [6.838, 6.838, 6.838], "face": "(100)", "cells_in_the_ending": 1, "outer_planes_before_relaxing": "Sc, Ni₂ at 0.9 Å, Sc at 1.7 Å, Ni₂ at 2.6 Å", "on_the_relaxed_bare_face": "each element's outermost atom lies at a depth of 0.0 Å for Sc and 0.8 Å for Ni", "note": "The lattice lengths are the unstrained crystal's, and the bare levels the strained film's.", "bare_work_function_eV": 3.36}, "fit": "3 cells of ScNi₂(100) on 4 of Co₂Si(001), with [011] along [100], in 70.2 Å² and 159 atoms; the film is strained by +0.9% and −0.8% in the plane and +0.0% along its normal", "values": {"work_of_separation_J_per_m2": 4.01, "shortest_distance_across_A": 2.3, "contact_potential_eV": -1.43}, "standard_errors": {"work_of_separation_J_per_m2": 0.03, "contact_potential_eV": 0.49, "shortest_distance_across_A": 0.04}, "definitions": {"work_of_separation_J_per_m2": "The energy to part the interface into two relaxed slabs, with the film still strained.", "shortest_distance_across_A": "The shortest distance between an atom of the substrate and one of the film.", "contact_potential_eV": "The film's work function less the substrate's, on the bare faces that join.", "standard_errors": "Rough allowances for tied endings, a field in a slab, charge in r²SCAN's bands or a semimetal's gap on the k-mesh. They aren't statistical, and leave out the method's own error."}, "search": ["the learned potential PET-MAD, with D3's dispersion, relaxed 32 placings of 3 pairs of endings, and has a work of separation of 4.46 J/m² for this one", "Co₂Si ends, before relaxing and in one cell of its face, in CoSi, Co at 1.1 Å, Co at 1.5 Å, CoSi at 2.4 Å", "ScNi₂ ends, before relaxing and in one cell of its face, in Sc, Ni₂ at 0.9 Å, Sc at 1.7 Å, Ni₂ at 2.6 Å"], "other_endings": ["in the same DFT with ScNi₂ ending in Ni₂, Sc at 0.9 Å, Ni₂ at 1.7 Å, Sc at 2.6 Å, which ranks 0.04 J/m² behind: contact potential −0.45 eV and work of separation 3.95 J/m², with a bare work function of 4.33 eV for ScNi₂ and Ni–Si nearest across (its joined cell's furthest atom, of Sc, moved 0.57 Å)", "in the same DFT with ScNi₂ ending in Ni, Sc at 0.9 Å, Ni₂ at 1.7 Å, Sc at 2.6 Å (the cut goes through a plane of Ni₂, and leaves it partly filled, with Ni), which ranks 0.22 J/m² behind: contact potential −0.91 eV and work of separation 4.02 J/m², with a bare work function of 3.87 eV for ScNi₂ and Ni–Si nearest across (its joined cell's furthest atom, of Ni, moved 2.00 Å; less sure, for a rearranged joined cell)", "another pair of endings ties with the first, in this ranking or in the potential's alone, so its values could have come first"], "bonding": "shortest distance across 2.30 Å (Sc–Co, the film's atom first); contacts within 1.17 times their covalent radii and 0.7 Å of both atoms' shortest: Sc–Co 21.4 per nm² at 2.30–3.08 Å, Ni–Si 8.5 per nm² at 2.33–2.54 Å, Ni–Co 14.2 per nm² at 2.40–2.79 Å, Sc–Si 8.5 per nm² at 2.60–2.93 Å", "structure": {"cell_A": [[0.0, 4.798, 0.0], [-14.637, 0.0, 0.0], [0.0, 0.0, 38.4]], "symbols": "Co Si Co Co Si Co Co Si Co Co Si Co Co Si Co Co Si Co Co Si Co Co Si Co Co Si Co Co Si Co Co Si Co Co Si Co Co Si Co Co Si Co Co Si Co Co Si Co Co Si Co Co Si Co Co Si Co Co Si Co Co Si Co Co Si Co Co Si Co Co Si Co Co Si Co Co Si Co Co Si Co Co Si Co Co Si Co Co Si Co Co Si Co Co Si Co Ni Ni Sc Ni Ni Sc Ni Ni Sc Ni Ni Sc Ni Ni Sc Ni Ni Sc Ni Ni Sc Ni Ni Sc Ni Ni Sc Ni Ni Sc Ni Ni Sc Ni Ni Sc Ni Ni Sc Ni Ni Sc Ni Ni Sc Ni Ni Sc Ni Ni Sc Ni Ni Sc Ni Ni Sc Ni Ni Sc Ni Ni Sc", "substrate_atoms": 96, "positions_from_the_learned_potential_A": [[-10.06, 1.4, 6.89], [-10.07, 3.73, 7.04], [-8.24, 0.18, 7.81], [-8.24, 2.61, 8.16], [-10.06, 1.5, 9.07], [-10.06, 3.97, 9.34], [-8.24, 0.81, 10.18], [-8.23, 3.32, 10.46], [-10.06, 2.22, 11.28], [-10.06, 4.62, 11.71], [-8.23, 0.95, 12.47], [-8.23, 3.22, 12.76], [-10.06, 1.57, 13.66], [-10.06, 3.84, 13.95], [-8.22, 0.19, 14.77], [-8.2, 2.59, 15.2], [-10.0, 1.47, 15.97], [-10.02, 3.99, 16.27], [-8.24, 0.81, 17.27], [-8.25, 3.3, 17.46], [-10.16, 2.21, 18.27], [-10.3, 4.63, 18.75], [-8.47, 1.05, 19.57], [-8.46, 3.4, 19.74], [-6.4, 1.4, 6.89], [-6.41, 3.73, 7.04], [-4.58, 0.18, 7.81], [-4.58, 2.61, 8.16], [-6.41, 1.5, 9.07], [-6.4, 3.97, 9.34], [-4.58, 0.81, 10.18], [-4.57, 3.32, 10.46], [-6.4, 2.22, 11.28], [-6.4, 4.62, 11.71], [-4.57, 0.95, 12.47], [-4.57, 3.22, 12.76], [-6.4, 1.57, 13.66], [-6.4, 3.84, 13.95], [-4.59, 0.19, 14.77], [-4.61, 2.59, 15.2], [-6.4, 1.45, 16.03], [-6.4, 4.01, 16.35], [-4.57, 0.82, 17.27], [-4.56, 3.3, 17.47], [-6.4, 2.26, 18.32], [-6.4, 4.73, 18.97], [-4.33, 1.05, 19.57], [-4.34, 3.4, 19.74], [-2.75, 1.4, 6.89], [-2.75, 3.73, 7.04], [-0.92, 0.18, 7.81], [-0.92, 2.61, 8.16], [-2.75, 1.5, 9.07], [-2.75, 3.97, 9.34], [-0.92, 0.81, 10.18], [-0.91, 3.32, 10.46], [-2.74, 2.22, 11.28], [-2.74, 4.62, 11.71], [-0.91, 0.95, 12.47], [-0.91, 3.22, 12.76], [-2.74, 1.57, 13.66], [-2.74, 3.84, 13.95], [-0.93, 0.17, 14.7], [-0.95, 2.56, 15.12], [-2.81, 1.47, 15.97], [-2.79, 3.99, 16.27], [-0.96, 0.84, 17.03], [-0.94, 3.34, 17.29], [-2.65, 2.21, 18.27], [-2.51, 4.63, 18.74], [-0.63, 0.98, 19.33], [-0.39, 3.28, 19.56], [-13.72, 1.4, 6.89], [-13.73, 3.73, 7.04], [-11.89, 0.18, 7.81], [-11.9, 2.61, 8.16], [-13.72, 1.5, 9.07], [-13.72, 3.97, 9.34], [-11.89, 0.81, 10.18], [-11.89, 3.32, 10.46], [-13.72, 2.22, 11.28], [-13.72, 4.62, 11.71], [-11.89, 0.95, 12.47], [-11.89, 3.22, 12.76], [-13.72, 1.57, 13.66], [-13.72, 3.84, 13.95], [-11.88, 0.17, 14.69], [-11.85, 2.56, 15.12], [-13.72, 1.39, 15.86], [-13.72, 3.92, 16.11], [-11.85, 0.84, 17.03], [-11.87, 3.34, 17.3], [-13.72, 2.17, 17.97], [-13.72, 4.63, 18.27], [-12.18, 0.99, 19.33], [-12.42, 3.28, 19.56], [-12.53, 2.46, 31.51], [-0.23, 2.46, 31.5], [-13.71, 0.06, 30.96], [-1.51, 1.26, 29.94], [-1.51, 3.66, 29.94], [-13.71, 2.46, 29.16], [-0.28, 0.06, 28.29], [-12.5, 0.06, 28.29], [-1.51, 2.46, 27.46], [-13.71, 3.66, 26.59], [-13.71, 1.26, 26.59], [-1.43, 0.06, 25.72], [-12.5, 2.46, 24.85], [-0.29, 2.45, 24.84], [-13.71, 0.03, 23.83], [-1.56, 1.25, 23.18], [-1.57, 3.67, 23.2], [-13.72, 2.38, 21.77], [-0.4, 0.03, 21.43], [-12.38, 0.03, 21.44], [-2.12, 2.49, 20.86], [-7.66, 2.46, 31.51], [-9.99, 2.46, 31.5], [-8.83, 0.06, 30.96], [-11.27, 1.26, 29.94], [-11.27, 3.66, 29.94], [-8.83, 2.46, 29.16], [-10.04, 0.06, 28.29], [-7.62, 0.06, 28.29], [-11.27, 2.46, 27.46], [-8.83, 3.66, 26.59], [-8.83, 1.26, 26.59], [-11.35, 0.06, 25.72], [-7.61, 2.46, 24.96], [-10.06, 2.46, 24.91], [-8.88, 0.07, 24.09], [-11.22, 1.26, 23.18], [-11.21, 3.68, 23.2], [-8.62, 2.46, 22.53], [-9.91, 0.06, 21.41], [-7.56, 0.07, 21.51], [-10.68, 2.5, 20.85], [-2.78, 2.46, 31.51], [-5.11, 2.46, 31.5], [-3.95, 0.06, 30.96], [-6.39, 1.26, 29.94], [-6.39, 3.66, 29.94], [-3.95, 2.46, 29.16], [-5.16, 0.06, 28.29], [-2.74, 0.06, 28.29], [-6.39, 2.46, 27.46], [-3.95, 3.66, 26.59], [-3.95, 1.26, 26.59], [-6.39, 0.06, 25.77], [-2.73, 2.46, 24.91], [-5.18, 2.46, 24.95], [-3.9, 0.06, 24.09], [-6.4, 1.25, 23.28], [-6.4, 3.7, 23.29], [-4.17, 2.46, 22.53], [-5.22, 0.07, 21.52], [-2.87, 0.05, 21.4], [-6.4, 2.46, 20.78]], "relaxed_positions_A": [[-10.06, 1.4, 6.89], [-10.07, 3.73, 7.04], [-8.24, 0.18, 7.81], [-8.24, 2.61, 8.16], [-10.06, 1.5, 9.07], [-10.06, 3.97, 9.34], [-8.24, 0.81, 10.18], [-8.23, 3.32, 10.46], [-10.06, 2.22, 11.28], [-10.06, 4.62, 11.71], [-8.23, 0.95, 12.47], [-8.23, 3.22, 12.76], [-10.06, 1.57, 13.66], [-10.06, 3.84, 13.95], [-8.22, 0.2, 14.78], [-8.19, 2.6, 15.22], [-9.98, 1.46, 15.98], [-10.01, 3.99, 16.28], [-8.23, 0.8, 17.31], [-8.24, 3.31, 17.5], [-10.15, 2.22, 18.3], [-10.31, 4.64, 18.8], [-8.48, 1.05, 19.64], [-8.46, 3.4, 19.77], [-6.4, 1.4, 6.89], [-6.41, 3.73, 7.04], [-4.58, 0.18, 7.81], [-4.58, 2.61, 8.16], [-6.41, 1.5, 9.07], [-6.4, 3.97, 9.34], [-4.58, 0.81, 10.18], [-4.57, 3.32, 10.46], [-6.4, 2.22, 11.28], [-6.4, 4.62, 11.71], [-4.57, 0.95, 12.47], [-4.57, 3.22, 12.76], [-6.4, 1.57, 13.66], [-6.4, 3.84, 13.95], [-4.59, 0.2, 14.78], [-4.62, 2.6, 15.22], [-6.4, 1.44, 16.04], [-6.4, 4.0, 16.36], [-4.58, 0.81, 17.31], [-4.56, 3.31, 17.51], [-6.4, 2.27, 18.36], [-6.4, 4.74, 19.04], [-4.32, 1.05, 19.63], [-4.34, 3.39, 19.77], [-2.75, 1.4, 6.89], [-2.75, 3.73, 7.04], [-0.92, 0.18, 7.81], [-0.92, 2.61, 8.16], [-2.75, 1.5, 9.07], [-2.75, 3.97, 9.34], [-0.92, 0.81, 10.18], [-0.91, 3.32, 10.46], [-2.74, 2.22, 11.28], [-2.74, 4.62, 11.71], [-0.91, 0.95, 12.47], [-0.91, 3.22, 12.76], [-2.74, 1.57, 13.66], [-2.74, 3.84, 13.95], [-0.93, 0.19, 14.71], [-0.96, 2.58, 15.14], [-2.82, 1.47, 15.98], [-2.79, 3.99, 16.28], [-0.97, 0.86, 17.05], [-0.94, 3.36, 17.34], [-2.65, 2.21, 18.3], [-2.5, 4.63, 18.79], [-0.62, 0.98, 19.35], [-0.38, 3.29, 19.61], [-13.72, 1.4, 6.89], [-13.73, 3.73, 7.04], [-11.89, 0.18, 7.81], [-11.9, 2.61, 8.16], [-13.72, 1.5, 9.07], [-13.72, 3.97, 9.34], [-11.89, 0.81, 10.18], [-11.89, 3.32, 10.46], [-13.72, 2.22, 11.28], [-13.72, 4.62, 11.71], [-11.89, 0.95, 12.47], [-11.89, 3.22, 12.76], [-13.72, 1.57, 13.66], [-13.72, 3.84, 13.95], [-11.88, 0.19, 14.71], [-11.85, 2.58, 15.14], [-13.72, 1.39, 15.88], [-13.72, 3.93, 16.12], [-11.84, 0.86, 17.05], [-11.87, 3.36, 17.35], [-13.72, 2.17, 18.0], [-13.72, 4.64, 18.27], [-12.19, 0.99, 19.36], [-12.45, 3.3, 19.62], [-12.54, 2.45, 31.57], [-0.24, 2.44, 31.57], [-13.71, 0.05, 31.02], [-1.51, 1.24, 30.0], [-1.51, 3.65, 30.0], [-13.71, 2.45, 29.22], [-0.28, 0.05, 28.35], [-12.5, 0.05, 28.35], [-1.51, 2.45, 27.53], [-13.71, 3.64, 26.66], [-13.71, 1.24, 26.65], [-1.44, 0.05, 25.78], [-12.51, 2.44, 24.89], [-0.28, 2.44, 24.89], [-13.71, 0.03, 23.89], [-1.55, 1.24, 23.23], [-1.56, 3.66, 23.26], [-13.72, 2.38, 21.86], [-0.4, 0.02, 21.47], [-12.38, 0.02, 21.47], [-2.09, 2.47, 20.91], [-7.66, 2.45, 31.57], [-9.99, 2.44, 31.57], [-8.83, 0.05, 31.02], [-11.27, 1.24, 30.0], [-11.27, 3.65, 30.0], [-8.83, 2.45, 29.22], [-10.04, 0.05, 28.35], [-7.62, 0.05, 28.35], [-11.27, 2.45, 27.53], [-8.83, 3.64, 26.66], [-8.83, 1.24, 26.65], [-11.35, 0.05, 25.78], [-7.61, 2.45, 25.02], [-10.06, 2.44, 24.97], [-8.89, 0.06, 24.14], [-11.23, 1.25, 23.23], [-11.23, 3.66, 23.26], [-8.62, 2.45, 22.57], [-9.92, 0.03, 21.46], [-7.57, 0.04, 21.56], [-10.71, 2.47, 20.9], [-2.78, 2.45, 31.57], [-5.11, 2.44, 31.57], [-3.95, 0.05, 31.02], [-6.39, 1.24, 30.0], [-6.39, 3.65, 30.0], [-3.95, 2.45, 29.22], [-5.16, 0.05, 28.35], [-2.74, 0.05, 28.35], [-6.39, 2.45, 27.53], [-3.95, 3.64, 26.66], [-3.95, 1.24, 26.65], [-6.39, 0.05, 25.8], [-2.73, 2.44, 24.97], [-5.18, 2.45, 25.02], [-3.9, 0.05, 24.14], [-6.4, 1.22, 23.32], [-6.4, 3.68, 23.33], [-4.18, 2.45, 22.58], [-5.22, 0.04, 21.57], [-2.87, 0.03, 21.45], [-6.4, 2.45, 20.82]], "largest_force_eV_per_A": 0.02}, "notes_on_the_results": {"warnings": ["Co₂Si relaxed to a volume 6% under that of the measured structure from which it started."]}, "run_times": ["structure search with the learned potential PET-MAD and D3 (159 atoms): 360 s on 16 vCPUs (AMD EPYC).", "r²SCAN+rVV10 relaxation of a slab in our DFT code, 7 runs (63 to 159 atoms): 50 to 886 s each on 16 vCPUs (AMD EPYC, Intel Xeon).", "r²SCAN+rVV10 single point of a slab in our DFT code, 7 runs (63 to 159 atoms): 34 to 774 s each on 16 vCPUs (AMD EPYC, Intel Xeon)."]}